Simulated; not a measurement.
{"formula": "Ag2PbNpCl8", "space_group": "P-1", "property": "effective masses", "method": {"name": "r²SCAN+rVV10 without spin–orbit coupling or phonons, as the bare bands' conductivity masses, averaged over each edge's carriers at 300 K", "program": "The DFT code and BoltzTraP2 26.3.1", "known_error": "We have no test on magnets or on bands as narrow as its electrons', whose masses depend strongly on the functional, and whose real carriers often hop as small polarons."}, "notes": ["A carrier's mass is the harmonic mean over directions.", "The distance to the next band is the least at one k-point, among the states within 0.1 eV of the edge.", "A density-of-states mass is that of one band with both spins which would hold as many carriers.", "The moments are held in their order, which a real crystal may have lost at 300 K. Another order, even of nearly the same energy, can halve or double a heavy mass.", "Values are capped at 50 mₑ. A heavier mass is only rough, and the interpolation's noise can make it far too light.", "In reality an actinide's 5f bands are much changed by spin–orbit coupling and by correlation, which are left out, so the figures for any edge that is made of them are only a rough guide.", "Coordinates of k are in the reciprocal axes of the conventional cell.", "The remaining notes are on the crystal's structure and ground state.", "A partly filled 5f shell has several states in r²SCAN, and a calculation can end in one that is up to 0.1 eV per atom above the lowest, with another gap and another ranking of the magnetic orders.", "The ground state's moments on neptunium are the spins alone, without the orbital moments that spin–orbit coupling brings. The real moments on neptunium, and their order, may be quite different, or they may vanish.", "r²SCAN puts the filled 5f levels of neptunium too high and the empty ones too low, so the real gap may be much wider than r²SCAN's, as it was by 1.5 to 2 eV in our tests of three dioxides.", "r²SCAN+rVV10 can choose the wrong magnetic order, or give one to a crystal that really has none."], "caution": "Some of these results are doubtful; see the notes after them.", "values": {"electron_mass_mₑ": 48, "electron_masses_by_direction_mₑ": {"at 6° from a": 29, "at 18° from the normal to the ac plane": "over 50", "at 18° from c": "over 50"}, "electron_density_of_states_mass_mₑ": 14, "effective_density_of_conduction_states_at_300_K_per_cm3": 1.3e+21, "conduction_bottom_at": "zone-boundary point k = (0.5, −0.5, 0)", "distance_to_the_next_conduction_band_of_its_spin_eV": 0.07, "distance_to_the_conduction_bottom_of_the_other_spin_eV": 0.53, "hole_mass_mₑ": 1.5, "hole_masses_by_direction_mₑ": {"at 6° from [110]": 0.97, "at 12° from the normal to the ab plane": 1.1, "at 12° from [1−10]": 15}, "hole_density_of_states_mass_mₑ": 1.5, "effective_density_of_valence_states_at_300_K_per_cm3": 4.7e+19, "valence_top_at": "zone-boundary point k = (0.5, 0, −0.5)", "distance_to_the_next_valence_band_of_its_spin_eV": 0.24, "distance_to_the_valence_top_of_the_other_spin_eV": 0.15}, "structure": {"cell": {"a": 6.451, "b": 6.38, "c": 8.488, "alpha": 109.14, "beta": 89.71, "gamma": 100.69}, "sites": [["Ag", "2i", 0.5106, 0.7204, 0.1999], ["Pb", "1a", 0, 0, 0], ["Np", "1b", 0, 0, 0.5], ["Cl", "2i", 0.0795, 0.7215, 0.2047], ["Cl", "2i", 0.1328, 0.7693, 0.6685], ["Cl", "2i", 0.3743, 0.2365, 0.51], ["Cl", "2i", 0.4148, 0.2593, 0.0833]], "relaxed_in": "r²SCAN+rVV10", "starting_structure": "a calculated one from the Alexandria database"}, "ground_state": {"method": "r²SCAN+rVV10", "program": "dft", "energy_above_hull_meV_per_atom": 47, "magnetic_order": "ferromagnetic", "kind_of_order_is_decided_in_this_method": false}, "notes_on_the_results": {"notes": ["Electrons, whose edge lies at the zone-boundary point k = (0.5, −0.5, 0): 28.8 mₑ at 6° from a, 54 at 18° from the normal to the ac plane and 100 at 18° from c, with a harmonic mean of 47.5. Their density-of-states mass, that of one band with both spins which would hold as many carriers as all their valleys do, is 14.1 mₑ. At the edge's own wavevector, the next band of its spin lies 0.12 eV higher. Among the states within 0.1 eV of the edge, that vertical distance falls to about 0.07 eV. The other spin's edge lies about 0.53 eV higher.", "HSE06 puts the conduction bottom at zone-boundary point k = (0.5, 0, −0.5), so the electrons' masses may differ from these.", "The gap of these bands, 1.06 eV, is well under HSE06's, 2.25, so their edges may be other states than the real ones, or have other shapes.", "The remaining notes are on the crystal's structure and ground state.", "The crystal's relaxation moved far from the starting structure.", "The magnetic order is undecided, since the lowest states are too close to rank with confidence.", "The gap depends on the order: in r²SCAN+rVV10 and on the same k-points, another state, with opposed spins and no net moment, has a gap that is 0.07 eV wider."]}, "run_times": {"this_property": ["r²SCAN+rVV10 single point with band energies, 6 runs (12 atoms, 144 k-points, spin-polarised): from 2.0 min (bands at 1 k-point) to 4.5 min (bands at 99 k-points) on 16 vCPUs, summing to 17 min.", "BoltzTraP2, band interpolation and Boltzmann transport (12 atoms, 8 bands, 622 irreducible k-points): 10 s on 4 vCPUs (AMD EPYC).", "Together these used 4.5 vCPU-hours."]}}